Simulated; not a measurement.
{"formula": "AgMnBr5", "space_group": "P1", "property": "relaxed structure and formation energy", "method": {"name": "r²SCAN+U+rVV10 (U = 1.7 eV on Mn)", "program": "dft", "known_error": "On oxides and halides with a U in our tests, it missed measured formation enthalpies by 0.03 eV per atom and volumes by 2% on average. Its competing phases and elements may have used any of our builds. Put on one zero, their energies agreed within 0.13 meV per atom in nine of ten, but about one magnetic run in fifty ended in another state."}, "notes": ["A learned potential took the relaxation's first steps, and DFT finished it. No distortion of lower symmetry was looked for, except any that an order of spins or orbitals brings, so the crystal may be unstable against one.", "The hull is built from a list of measured and predicted phases of these elements, in the same method. Most of those were relaxed by a learned potential and then loosely by DFT, which in a few left the potential's cell as it was.", "The energies of the metals with a U, and of O₂, F₂ and Cl₂, each have a shift that is fitted to measured formation enthalpies.", "A label such as Ag1 counts that element's sites, in the structure's order.", "The formation energy is relative to fcc Ag, Mn's fitted energy and solid Br₂.", "Our list of phases has no other structure of this formula, so none was compared.", "Its gap is called direct or indirect in the zone of the magnetic cell, which is twice as large as the crystal's primitive cell and folds its bands.", "In our tests on five chlorides and bromides, the gap in r²SCAN with a U was up to 1.5 eV too narrow.", "r²SCAN+U+rVV10 can choose the wrong magnetic order, or give one to a crystal that really has none."], "caution": "Some of these results are doubtful; see the notes after them.", "structure": {"cell": {"a": 6.351, "b": 6.81, "c": 10.639, "alpha": 108.65, "beta": 97.11, "gamma": 105.13}, "sites": [["Ag", "1a", 0, 0, 0], ["Ag", "1a", 0.2639, 0.0592, 0.4532], ["Mn", "1a", 0.5815, 0.0018, 0.7652], ["Mn", "1a", 0.6688, 0.9974, 0.2468], ["Br", "1a", 0.027, 0.2557, 0.2459], ["Br", "1a", 0.2875, 0.7667, 0.2279], ["Br", "1a", 0.3, 0.6893, 0.5911], ["Br", "1a", 0.3937, 0.253, 0.715], ["Br", "1a", 0.4386, 0.0543, 0.9952], ["Br", "1a", 0.6125, 0.3159, 0.4124], ["Br", "1a", 0.7201, 0.6925, 0.0716], ["Br", "1a", 0.817, 0.7581, 0.7518], ["Br", "1a", 0.8487, 0.8941, 0.4471], ["Br", "1a", 0.9309, 0.3073, 0.8872]], "relaxed_in": "r²SCAN+U+rVV10 (U = 1.7 eV on Mn)", "before_relaxation": {"source": "a calculated one from the Alexandria database", "space_group": "C2/c", "cell": {"a": 15.209, "b": 6.566, "c": 10.033, "beta": 113.34}, "sites": [["Ag", "4e", 0, 0.4024, 0.25], ["Mn", "4a", 0, 0, 0], ["Br", "4e", 0, 0.8263, 0.25], ["Br", "8f", 0.124, 0.2381, 0.5108], ["Br", "8f", 0.1248, 0.2361, 0.1393]]}}, "values": {"formation_energy_eV_per_atom": -0.555, "energy_above_hull_meV_per_atom": 117, "band_gap_eV": 0.28, "gap_is_direct": false, "least_direct_gap_eV": 0.32, "density_g_per_cm3": 4.56, "volume_Å3_per_atom": 29.28, "magnetic_order": "antiferromagnetic", "kind_of_order_is_decided_in_this_method": true, "net_moment_μB_per_formula_unit": 0.0, "dimensions_of_bonding": 2, "is_polar": true, "nearest_neighbours_Å": {"Mn–Br": 2.41, "Ag–Br": 2.55}, "neighbours": {"Ag1": "5 Br at 2.55 to 2.82 Å", "Ag2": "6 Br (4 at 2.57 to 2.63 and 2 at 3.32 to 3.34 Å) [1 more Br at 4.00 Å]", "Mn1": "5 Br at 2.41 to 2.66 Å [MnBr₅ square pyramid]", "Mn2": "6 Br (5 at 2.43 to 2.67 and 1 at 3.07 Å) [MnBr₆ octahedron, uneven bonds, angles 81 to 95°]", "Br1": "1 Mn at 2.49 Å and 2 Ag at 2.59 and 3.32 Å", "Br2, Br4, Br6, Br7, Br8, Br9 and Br10": "1 Mn at 2.43 to 2.67 Å and 1 Ag at 2.55 to 2.82 Å (Mn–Br–Ag 80 to 99°)", "Br3": "1 Mn at 2.41 Å and 1 Ag at 3.34 Å (Mn–Br–Ag 82°)", "Br5": "2 Mn at 2.66 and 3.07 Å and 1 Ag at 2.72 Å"}, "shortest_distances_of_other_pairs_Å": {"Ag–Mn": 3.42}, "lowest_mixture_of_other_formulas": [{"formula": "MnBr2", "space_group": "P-3m1", "share_of_atoms": 0.429, "formation_energy_eV_per_atom": -1.259, "structure_is_from": "the Materials Project"}, {"formula": "Ag3Br4", "space_group": "C2/m", "share_of_atoms": 0.333, "formation_energy_eV_per_atom": -0.397, "structure_is_by_analogy": true}, {"formula": "Br2", "share_of_atoms": 0.238}], "energy_above_that_mixture_meV_per_atom": 117}, "notes_on_the_results": {"notes": ["The crystal's relaxation began in space group C2/c with 14 atoms in the primitive cell, and didn't keep that symmetry.", "Through its 5 Br, Ag1 shares edges with 2 Mn, and corners with 1 Ag (Ag–Br–Ag 106°) and 2 Mn. Through its 6 Br, Ag2 shares edges with 3 Mn, and a corner with 1 Ag (Ag–Br–Ag 106°). Through its 5 Br, Mn1 shares edges with 2 Ag, and corners with 1 Ag and 1 Mn (Mn–Br–Mn 125°). Through its 6 Br, Mn2 shares edges with 3 Ag, and corners with 1 Ag and 1 Mn (Mn–Br–Mn 125°).", "The strongest bonds, judged by their lengths, form layers, and the shortest contact between those is Br–Br at 3.42 Å.", "The pattern of the opposed spins is in doubt, since the order that was lowest in rougher runs seems to lack a change of structure by which the ground state gained.", "Occupations of the d shells' natural orbitals, out of 1 for each spin, with U = 1.7 eV on Mn: Mn2, majority 1.00 × 3, 0.99, 0.73 and minority 0.24, 0.13, 0.05 × 3; Mn1, majority 1.00 × 3, 0.99, 0.73 and minority 0.24, 0.11, 0.07, 0.06, 0.05.", "The electrons with a U may settle in several states, and this is the lowest that a search found in this cell."]}, "run_times": {"relaxation_and_ground_state": ["The learned potential PET-OMat, first guess at the structure, which DFT may not use (14 atoms): 10 s on 4 vCPUs (AMD EPYC).", "r²SCAN+U+rVV10 single point, 61 runs (spin-polarised): from 5 s (14 atoms, 30 k-points) to 1.8 min (28 atoms, 36 k-points, light settings) on 16 vCPUs, summing to 31 min.", "r²SCAN+U+rVV10 single point, 2 runs (14 atoms, 24 k-points, spin-polarised): 33 to 48 s each on 4 vCPUs (Intel Xeon).", "r²SCAN+U+rVV10 search for the lowest filling of the orbitals, 2 runs (14 atoms, 9 k-points, spin-polarised, light settings): 40 to 42 s each on 4 vCPUs (Intel Xeon).", "r²SCAN+U+rVV10 search for the lowest filling of the orbitals (28 atoms, 9 k-points, spin-polarised, light settings): 15 s on 16 vCPUs (AMD EPYC).", "r²SCAN+U+rVV10 relaxation, 21 runs (spin-polarised): from 14 s (14 atoms, 108 k-points, 2 steps) to 18 min (28 atoms, 120 k-points, 9 steps) on 16 vCPUs, summing to 56 min.", "r²SCAN+U+rVV10 single point with band energies, 2 runs (28 atoms, 54 k-points, spin-polarised): 2.6 min (bands at 37 k-points) and 4.4 min (bands at 103 k-points) on 16 vCPUs (Intel Xeon).", "Together these used 26 vCPU-hours."]}}